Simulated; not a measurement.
{"formula": "BiZnF5", "space_group": "P2_1/c", "property": "electric field gradients and quadrupole couplings", "method": {"name": "r²SCAN", "program": "dft", "known_error": "In our tests on 74 crystals, 83 quadrupole couplings of various elements lay typically 10% from the measured ones, and within 25% four times in five, though small ones can be far off."}, "notes": ["The gradients are for atoms at rest. Vzz is the tensor's principal value of largest size. A coupling is the size of eQVzz/h, for the isotope's tabulated quadrupole moment Q (Stone, IAEA, INDC(NDS)-0833, 2021, and for Bi arXiv:2503.19488). A site's number counts its element's sites in the structure's order. The gradients are calculated with harder PAW data than usual, which can change the gradients at elements other than Bi by about a tenth.", "Spin–orbit coupling is left out, which can move the gradients at and beside Bi. In our tests it moved some heavy elements' by next to nothing, and Bi's in Bi₂Se₃ by over half.", "The remaining notes are on the crystal's structure and ground state.", "Without spin–orbit coupling, the gap in r²SCAN of a compound of Pb, Bi or Po can be far wider than the real one, as it is in PbTe and Bi₂Te₃.", "With spin–orbit coupling a gap in r²SCAN is usually too narrow, so it needn't be nearer the real one than the gap without."], "caution": "Some of these results are doubtful; see the notes after them.", "structure": {"cell": {"a": 4.919, "b": 9.944, "c": 8.16, "beta": 94.99}, "sites": [["Bi", "4e", 0.0475, 0.2428, 0.4013], ["Zn", "4e", 0.4491, 0.5096, 0.3001], ["F", "4e", 0.1291, 0.6321, 0.33], ["F", "4e", 0.2317, 0.1543, 0.6974], ["F", "4e", 0.228, 0.6039, 0.7029], ["F", "4e", 0.3401, 0.1038, 1.0011], ["F", "4e", 0.4475, 0.1287, 0.3755]], "relaxed_in": "r²SCAN", "starting_structure": "a calculated one from the Alexandria database"}, "values": {"sites": {"Bi": {"Vzz_1e21_V_per_m2": -20.5, "asymmetry": 0.6, "Vzz_axis": "at 49° to its shortest bond (to F)", "isotope": "209Bi", "quadrupole_coupling_size_MHz": 209, "highest_NQR_line_MHz": 33.8}, "Zn": {"Vzz_1e21_V_per_m2": 4.46, "asymmetry": 0.5, "isotope": "67Zn", "quadrupole_coupling_size_MHz": 13.1, "highest_NQR_line_MHz": 3.77}, "F1": {"Vzz_1e21_V_per_m2": -7.24, "asymmetry": 0.61}, "F2": {"Vzz_1e21_V_per_m2": -8.67, "asymmetry": 0.74}, "F3": {"Vzz_1e21_V_per_m2": 11.7, "asymmetry": 0.12}, "F4": {"Vzz_1e21_V_per_m2": 8.22, "asymmetry": 0.96}, "F5": {"Vzz_1e21_V_per_m2": 8.61, "asymmetry": 0.62}}}, "ground_state": {"method": "r²SCAN", "program": "dft", "energy_above_hull_meV_per_atom": 63, "magnetic_order": "none"}, "notes_on_the_results": {"notes": ["By Löwdin's projections, Bi's p orbital along the axis of Vzz holds 0.47 electrons, and the two across it 0.40 each on average. These counts move charge from anions to cations, so they compare only between sites with like neighbours, and to about 0.03 electron. In our tests an imbalance of under 0.2 electron followed the gradient poorly.", "Where the asymmetry is near 1, Vzz's sign and axis say little."]}, "run_times": {"this_property": ["r²SCAN single point with electric field gradients (28 atoms, 108 k-points, 800 eV cutoff): 87 s on 16 vCPUs (Intel Xeon).", "r²SCAN single point (28 atoms, 108 k-points): 31 s on 16 vCPUs (Intel Xeon).", "Together these used 31 vCPU-minutes."]}}